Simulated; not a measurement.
{"formula": "Sc4Cu3Ga", "space_group": "R-3m", "property": "relaxed structure and formation energy", "method": {"name": "r²SCAN", "program": "dft", "known_error": "On alloys and other crystals with few anions or none in our tests, it missed measured formation enthalpies by 0.05 eV per atom and volumes by 1.5% on average. Its competing phases and elements may have used one too. Put on one zero, their energies agreed within 0.13 meV per atom in nine of ten, but about one magnetic run in fifty ended in another state."}, "notes": ["A learned potential took the relaxation's first steps, and DFT finished it. No distortion of lower symmetry was looked for, except any that an order of spins or orbitals brings, so the crystal may be unstable against one.", "The hull is built from a list of measured and predicted phases of these elements, in the same method. Most of those were relaxed by a learned potential and then loosely by DFT, which in a few left the potential's cell as it was.", "In our tests the cohesive energies of 22 transition metals missed by 0.4 eV per atom on average, and a compound carries its elements' errors in proportion.", "The states at the Fermi level are averaged over about 0.1 eV.", "A label such as Sc1 counts that element's sites, in the structure's order.", "The formation energy is relative to hcp Sc (ferromagnetic in r²SCAN, unlike the real metal; the moments lower it by about 40 meV per atom), fcc Cu and α-Ga.", "Our list of phases has no other structure of this formula, so none was compared."], "values": {"formation_energy_eV_per_atom": -0.377, "energy_above_hull_meV_per_atom": 6, "cohesive_energy_eV_per_atom": 4.21, "band_gap_eV": 0.0, "states_at_fermi_level_per_eV_per_atom": 0.68, "unenhanced_sommerfeld_coefficient_mJ_per_K2_per_mol_of_atoms": 1.61, "density_g_per_cm3": 5.25, "volume_Å3_per_atom": 17.41, "magnetic_order": "none", "dimensions_of_bonding": 3, "is_polar": false, "nearest_neighbours_Å": {"Sc–Cu": 2.77, "Sc–Ga": 2.85}, "neighbours": {"Sc1": "5 Cu (1 at 2.77, 3 at 2.80 and 1 at 2.86 Å), 3 Ga at 2.85 Å and 6 Sc (3 at 3.26 and 3 at 3.34 Å)", "Sc2": "7 Cu (4 at 2.81 and 3 at 2.86 Å), 1 Ga at 2.88 Å and 6 Sc (3 at 3.20 and 3 at 3.26 Å)", "Cu1": "8 Sc (2 at 2.77 and 6 at 2.81 Å) and 6 Cu at 3.28 Å", "Cu2": "8 Sc (3 at 2.80, 1 at 2.81 and 4 at 2.86 Å), 3 Ga at 3.25 Å and 3 Cu at 3.28 Å", "Ga": "8 Sc (6 at 2.85 and 2 at 2.88 Å) and 6 Cu at 3.25 Å"}, "lowest_mixture_of_other_formulas": [{"formula": "ScCu", "space_group": "Pm-3m", "share_of_atoms": 0.667, "formation_energy_eV_per_atom": -0.27, "structure_is_from": "the Materials Project"}, {"formula": "Sc3Ga2", "space_group": "I4/mcm", "share_of_atoms": 0.208, "formation_energy_eV_per_atom": -0.643, "structure_is_from": "the Materials Project"}, {"formula": "ScCuGa", "space_group": "Imm2", "share_of_atoms": 0.125, "formation_energy_eV_per_atom": -0.561, "structure_is_from": "Alexandria"}], "energy_above_that_mixture_meV_per_atom": 6}, "structure": {"cell": {"a": 4.616, "c": 22.637}, "sites": [["Sc", "6c", 0, 0, 0.1223], ["Sc", "6c", 0, 0, 0.3726], ["Cu", "3a", 0, 0, 0], ["Cu", "6c", 0, 0, 0.2486], ["Ga", "3b", 0, 0, 0.5]], "relaxed_in": "r²SCAN", "before_relaxation": {"source": "a calculated one from the Alexandria database", "space_group": "R-3m", "cell": {"a": 4.644, "c": 22.816}, "sites": [["Sc", "6c", 0, 0, 0.1224], ["Sc", "6c", 0, 0, 0.3728], ["Cu", "3a", 0, 0, 0], ["Cu", "6c", 0, 0, 0.2486], ["Ga", "3b", 0, 0, 0.5]]}}, "notes_on_the_results": {"notes": ["The relaxed crystal is itself among the listed phases, one from Alexandria.", "No lower state came from starting with parallel or opposed spins."]}, "run_times": {"relaxation_and_ground_state": ["The learned potential PET-MAD, first guess at the structure, which DFT may not use (8 atoms): 11 s on 4 vCPUs (AMD EPYC).", "r²SCAN single point, 11 runs: from 8 s (8 atoms, 256 k-points, light settings) to 38 s (16 atoms, 128 k-points, spin-polarised, light settings) on 4 vCPUs (AMD EPYC), summing to 3.4 min.", "r²SCAN relaxation (8 atoms, 256 k-points, 4 steps): 18 s on 4 vCPUs (AMD EPYC).", "r²SCAN single point with band energies (8 atoms, 392 k-points, bands at 154 k-points): 19 s on 4 vCPUs (AMD EPYC).", "Together these used 17 vCPU-minutes."]}}